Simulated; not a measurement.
{"formula": "Ag2CdSnSe4", "space_group": "Pm", "property": "Mössbauer parameters", "of": {"nucleus": "119Sn"}, "method": {"name": "r²SCAN+rVV10", "program": "dft", "known_error": "In our tests its isomer shifts missed 27 measured ones by 0.12 mm/s on average, and its splittings were typically a quarter off, and too large for tin(II)."}, "notes": ["The parameters are for atoms at rest. Velocities are for the γ ray of 23.87 keV. The splitting has the sign of eQVzz, for the excited level's tabulated quadrupole moment Q of −132 mb (Stone, IAEA, INDC(NDS)-0833, 2021).", "The isomer shift is against CaSnO₃ or SnO₂, from the density at the nucleus by a straight line that is fitted to the measured shifts of 27 sites. How well it ranks similar crystals hasn't been tested.", "Spin–orbit coupling is left out, which can move the gradients at and beside Sn. In our tests it moved some heavy elements' by next to nothing, and Bi's in Bi₂Se₃ by over half.", "The remaining notes are on the crystal's structure and ground state.", "r²SCAN+rVV10 puts Cu's and Ag's filled d levels too high, so such a compound's gap is typically 0.6 to 1.1 eV too narrow, and can close."], "caution": "The crystal's structure or ground state is in some doubt; see the notes after the results.", "values": {"sites": {"Sn": {"isomer_shift_mm_per_s": 1.79, "quadrupole_splitting_mm_per_s": 0.84, "Vzz_1e21_V_per_m2": -9.78, "asymmetry": 0.49, "Vzz_axis": "at 33° to its shortest bond (to Se)"}}}, "structure": {"cell": {"a": 7.031, "b": 4.192, "c": 7.519, "beta": 89.52}, "sites": [["Ag", "1a", 0, 0, 0], ["Ag", "1a", 0.4876, 0, 0.3704], ["Cd", "1b", 0.0337, 0.5, 0.5001], ["Sn", "1b", 0.5033, 0.5, 0.8326], ["Se", "1a", 0.1259, 0, 0.3223], ["Se", "1a", 0.6266, 0, 1.0174], ["Se", "1b", 0.1446, 0.5, 0.8355], ["Se", "1b", 0.6471, 0.5, 0.5246]], "relaxed_in": "r²SCAN+rVV10", "starting_structure": "a calculated one from the Materials Project"}, "ground_state": {"method": "r²SCAN+rVV10", "program": "dft", "energy_above_hull_meV_per_atom": 65, "magnetic_order": "none"}, "notes_on_the_results": {"notes": ["By Löwdin's projections, Sn's valence shell holds 1.32 s and 2.00 p electrons, of which the p orbital along the axis of Vzz holds 0.68 electrons, and the two across it 0.66 each on average. These counts move charge from anions to cations, so they compare only between sites with like neighbours, and to about 0.03 electron. In our tests an imbalance of under 0.2 electron followed the gradient poorly. In a few test crystals an s electron was worth about +3.6 mm/s of shift, and a p electron −0.4.", "The remaining notes are on the crystal's structure and ground state.", "Another structure of this formula, one from OQMD in space group I-42m, lies 51 meV per atom below the crystal."]}, "run_times": {"this_property": ["r²SCAN+rVV10 single point with electric field gradients, 2 runs (8 atoms): 34 s (882 k-points) and 63 s (1,792 k-points) on 16 vCPUs (AMD EPYC).", "r²SCAN+rVV10 single point (8 atoms, 400 k-points): 28 s on 16 vCPUs (AMD EPYC).", "Together these used 33 vCPU-minutes."]}}